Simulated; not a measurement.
{"material": "amorphous Ge₅S₇₁Se₂₄", "family": "infrared chalcogenide glasses", "design": {"base": "S", "second": "Se", "second_percent": 24, "third": "Ge", "third_percent": 5, "fourth": null, "fourth_percent": 0}, "nominal_atomic_percent": {"Ge": 5.0, "S": 71.0, "Se": 24.0}, "method": "One cell of this glass, which learned potentials quenched from the melt and DFT then relaxed. One cell's values scatter about the glass's. The melts were cooled under a load, which was chosen to bring six trial glasses near their measured densities. So fast a quench leaves more disorder than a real glass has, and the composition may really crystallise or unmix. VASP then calculated the cells in r²SCAN+rVV10 at one k-point, without spin. A learned potential proposes how the ions follow a strain or a field, and directions in which it slides are pinned. That can leave one cell's modulus a fifth too high. The moduli are Voigt's averages, an upper bound. Neighbours are counted within 0.4 Å of the sum of their covalent radii but not across four-membered rings, and their means are over the atoms. The mean bond length averages each kind of bond's median. The formation energy is from the elements' crystals and molecules, with no correction. The electrons' responses are plain r²SCAN's. The spectrum is of independent electrons on a finer mesh, with the empty bands raised by HSE06's shift. Tauc's line is fitted where α is 100,000 to 400,000 per cm. The index is at 1550 nm, from that spectrum alone. The index leaves out the defects' absorption, below the Tauc gap or under 0.25 eV in r²SCAN. A nearly gapless cell's index can be a fifth from the others'.", "check_against_measurements": {"summary": "Against measurements on chalcogenide films and glasses, this method's mean error, and its root-mean-square error in a change, were: density 3% low and 4% (32 cases, and 1 with no value); Young's modulus 14% low and 20% (32 cases); index 7% high and 11% (18 cases); dielectric constant κ 4% high and 24% (8 cases, and 2 with no value); Tauc gap 22% low and 29% (27 cases). Over amorphous materials of all sorts, they were 1% high and 2% for 50 bond lengths, and 1% high and 13% for 53 coordination numbers. Between like materials the Tauc gap did no better than predicting no change. There were too few cases to judge dielectric constant κ. No formation energy or thermal conductivity was compared.", "properties": {"density": {"bar": "met", "least_change_taken_as_resolved": "10%"}, "Young's modulus": {"bar": "missed, with an error in a change of 20%, against a bar of 13% and 44% for predicting no change", "least_change_taken_as_resolved": "22%"}, "refractive index": {"bar": "missed, with an error in a change of 11%, against a bar of 3.5% and 22% for predicting no change", "least_change_taken_as_resolved": "13%"}, "mean bond length": {"bar": "missed, with an error in a change of 2.7% among films, against a bar of 2% and 22% for predicting no change", "least_change_taken_as_resolved": "4%"}, "mean coordination number": {"bar": "missed, with an error in a change of 13% (15% among films), against a bar of 10% and 69% for predicting no change", "least_change_taken_as_resolved": "17%"}}, "failed": {"Tauc gap, between like materials": "an error in a change of 29%, against a bar of 9% and 24% for predicting no change"}}, "atoms_in_the_cell": {"Ge": 5, "S": 71, "Se": 24}, "density_g_per_cm3": 2.667, "youngs_modulus_gpa": 11.242, "mean_coordination": 2.1, "mean_bond_length_angstrom": 2.164, "formation_energy_ev_per_atom": 0.038, "bulk_modulus_gpa": 8.913, "shear_modulus_gpa": 4.358, "failures": [], "structure_from_the_learned_potential": {"cubic_cell_side_angstrom": 14.161, "positions_angstrom": {"Ge": [[0.329, 6.252, 4.432], [1.505, 10.445, 8.132], [6.607, 8.0, 5.801], [8.462, 10.432, 9.828], [0.025, 11.106, 11.354]], "S": [[9.895, 13.414, 9.046], [10.849, 1.991, 12.118], [10.107, 4.515, 4.028], [2.038, 11.776, 12.156], [9.773, 8.893, 4.796], [7.892, 12.731, 1.529], [3.518, 1.449, 10.708], [0.044, 9.573, 6.665], [12.536, 5.845, 1.526], [12.18, 11.736, 4.237], [2.02, 8.2, 13.171], [9.597, 7.22, 10.458], [9.569, 4.527, 8.51], [13.666, 12.668, 5.305], [3.202, 1.026, 5.889], [5.52, 6.041, 5.615], [10.025, 13.013, 7.057], [6.468, 11.455, 9.874], [8.007, 9.56, 1.264], [13.237, 4.696, 14.13], [8.135, 7.737, 4.174], [9.594, 12.44, 2.748], [3.61, 1.135, 3.888], [13.648, 12.898, 8.55], [11.253, 1.34, 2.787], [0.338, 9.551, 9.822], [9.734, 0.814, 13.385], [2.181, 4.187, 8.039], [3.191, 7.093, 1.819], [5.93, 0.532, 7.775], [1.408, 13.648, 12.747], [2.249, 13.851, 0.507], [5.203, 9.705, 5.22], [6.305, 2.11, 0.774], [5.887, 4.777, 12.994], [2.79, 10.857, 1.933], [1.104, 9.4, 4.934], [1.705, 1.422, 9.803], [2.667, 1.677, 0.418], [4.759, 1.937, 6.93], [7.153, 0.142, 6.067], [8.518, 13.833, 12.176], [9.385, 6.771, 14.08], [4.995, 7.977, 1.867], [12.725, 7.074, 11.484], [4.829, 10.712, 6.942], [3.612, 9.614, 8.197], [2.672, 6.456, 14.076], [11.456, 7.822, 9.998], [0.557, 4.209, 6.817], [1.503, 12.699, 8.184], [8.504, 3.693, 10.04], [5.189, 3.795, 0.504], [8.066, 12.553, 6.455], [3.024, 6.068, 8.237], [2.036, 7.586, 5.026], [4.633, 3.072, 10.113], [14.15, 6.882, 2.281], [1.127, 4.184, 4.816], [3.178, 11.828, 3.691], [6.842, 0.765, 11.811], [3.084, 8.336, 11.418], [13.087, 10.915, 2.597], [12.721, 10.155, 12.739], [7.353, 7.993, 7.915], [12.567, 1.732, 4.278], [8.149, 11.285, 0.147], [13.453, 2.793, 0.662], [13.379, 13.076, 10.565], [8.836, 9.446, 7.858], [10.324, 11.664, 10.051]], "Se": [[12.518, 6.533, 5.718], [0.034, 5.934, 10.336], [8.583, 8.852, 11.613], [5.136, 5.638, 7.745], [8.859, 3.144, 5.337], [1.211, 2.684, 1.776], [9.992, 8.577, 1.051], [13.314, 12.533, 1.095], [4.25, 4.753, 11.507], [11.521, 7.945, 3.994], [4.662, 13.452, 3.274], [11.777, 11.956, 13.601], [9.557, 3.851, 2.036], [10.29, 2.906, 7.161], [13.182, 3.822, 9.978], [8.098, 5.542, 1.192], [4.679, 10.123, 1.111], [9.752, 3.896, 11.879], [5.242, 8.532, 11.76], [0.23, 2.32, 11.255], [0.084, 0.268, 4.1], [9.549, 0.234, 3.725], [5.751, 10.846, 11.865], [5.559, 0.496, 13.605]]}}, "structure_relaxed_by_dft": {"cubic_cell_side_angstrom": 14.135, "positions_angstrom": {"Ge": [[0.35, 6.34, 4.424], [1.508, 10.482, 8.144], [6.538, 7.946, 5.805], [8.278, 10.349, 9.864], [14.083, 11.071, 11.352]], "S": [[9.721, 13.303, 9.033], [10.934, 2.105, 12.145], [10.147, 4.584, 4.013], [1.935, 11.793, 12.168], [9.722, 8.957, 4.766], [7.966, 12.822, 1.493], [3.543, 1.316, 10.701], [0.076, 9.678, 6.619], [12.517, 6.019, 1.525], [12.181, 11.764, 4.268], [1.964, 7.898, 13.173], [9.512, 7.178, 10.385], [9.65, 4.533, 8.468], [13.61, 12.799, 5.322], [3.182, 1.076, 5.804], [5.448, 5.988, 5.531], [9.947, 12.926, 7.043], [6.294, 11.387, 10.031], [7.91, 9.625, 1.176], [13.243, 4.883, 14.116], [8.118, 7.725, 4.208], [9.702, 12.482, 2.645], [3.593, 1.164, 3.803], [13.631, 12.868, 8.56], [11.258, 1.422, 2.699], [0.324, 9.542, 9.806], [9.846, 0.899, 13.394], [2.122, 4.098, 7.913], [3.194, 6.984, 1.883], [5.931, 0.5, 7.626], [1.19, 13.613, 12.856], [2.326, 13.886, 0.476], [5.173, 9.695, 5.274], [6.394, 2.038, 0.851], [5.955, 4.664, 13.022], [2.799, 10.855, 1.91], [1.183, 9.46, 4.92], [1.714, 1.404, 9.86], [2.673, 1.74, 0.348], [4.765, 1.939, 6.845], [7.151, 0.116, 5.918], [8.638, 13.91, 12.161], [9.439, 6.845, 14.066], [4.988, 7.924, 1.947], [12.682, 7.015, 11.348], [4.859, 10.648, 7.045], [3.568, 9.544, 8.213], [2.751, 6.242, 0.028], [11.368, 7.856, 9.966], [0.502, 4.167, 6.687], [1.538, 12.721, 8.272], [8.559, 3.681, 9.986], [5.296, 3.743, 0.615], [8.045, 12.491, 6.296], [2.987, 5.97, 8.162], [2.086, 7.623, 5.068], [4.673, 2.955, 10.15], [0.001, 7.045, 2.297], [1.113, 4.231, 4.703], [3.22, 11.819, 3.676], [6.966, 0.889, 11.819], [2.982, 7.993, 11.406], [13.153, 10.914, 2.692], [12.685, 10.042, 12.755], [7.261, 7.906, 7.92], [12.586, 1.852, 4.163], [8.112, 11.382, 0.084], [13.425, 2.956, 0.652], [13.223, 13.016, 10.576], [8.668, 9.437, 7.855], [10.159, 11.576, 10.069]], "Se": [[12.54, 6.627, 5.743], [14.041, 5.85, 10.088], [8.463, 8.72, 11.607], [5.082, 5.546, 7.666], [8.914, 3.163, 5.298], [1.208, 2.717, 1.726], [9.903, 8.656, 1.104], [13.354, 12.457, 1.11], [4.28, 4.598, 11.584], [11.49, 8.019, 4.002], [4.682, 13.447, 3.263], [11.764, 11.843, 13.65], [9.575, 3.931, 2.009], [10.342, 2.904, 7.103], [13.141, 3.66, 10.006], [8.117, 5.585, 1.144], [4.633, 10.006, 1.093], [9.761, 3.957, 11.822], [5.141, 8.313, 11.716], [0.34, 2.355, 11.374], [0.09, 0.35, 4.043], [9.659, 0.237, 3.731], [5.617, 10.607, 11.99], [5.623, 0.534, 13.546]]}}, "run_times": ["melt and quench on a learned NEP in LAMMPS, and an anneal on PET-MAD-S 1.6, 6 runs (100 atoms): 1,239 to 1,314 s each on 4 vCPUs (AMD EPYC).", "r²SCAN+rVV10 relaxation in VASP, 6 runs (100 atoms): 694 to 5,906 s each on 16 vCPUs (AMD EPYC, Intel Xeon).", "r²SCAN response to a field in VASP, 3 runs (100 atoms): 1,392 to 2,053 s each on 16 vCPUs (AMD EPYC).", "r²SCAN+rVV10 force constants in VASP, 3 runs (100 atoms): 490 to 760 s each on 16 vCPUs (AMD EPYC, Intel Xeon).", "r²SCAN+rVV10 elastic constants in VASP, 5 runs (100 atoms): 731 to 6,414 s each on 16 vCPUs (AMD EPYC).", "HSE06 levels in VASP, 4 runs (100 atoms): 164 to 1,217 s each on 16 vCPUs (AMD EPYC, Intel Xeon).", "r²SCAN optical spectrum in VASP, 4 runs (100 atoms): 669 to 2,132 s each on 16 vCPUs (AMD EPYC).", "r²SCAN+rVV10 elastic constants in VASP, with no result: 922 s on 16 vCPUs (Intel Xeon).", "r²SCAN response to a field in VASP, with no result: 651 s on 16 vCPUs (Intel Xeon)."]}